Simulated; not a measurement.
{"formula": "AgBiPtTe3", "space_group": "Pnma", "property": "band gap", "method": {"name": "HSE06, without phonons or spin–orbit coupling, but for the values that name the coupling", "program": "dft", "known_error": "In our tests HSE06 closed several narrow gaps, of up to 0.3 eV, and an optical one of 0.75 eV. A zero can also be false where the real crystal has a lower symmetry."}, "notes": ["The calculation keeps the crystal's symmetry, so it could miss a gap that needs orbitals or charges to order, or atoms to pair.", "The remaining notes are on the crystal's structure and ground state.", "r²SCAN+rVV10 puts Cu's and Ag's filled d levels too high, so such a compound's gap is typically 0.6 to 1.1 eV too narrow, and can close."], "values": {"band_gap_eV": 0.0, "band_gap_with_spin_orbit_eV": 0.0}, "structure": {"cell": {"a": 14.6, "b": 8.438, "c": 5.303}, "sites": [["Ag", "4c", 0.2336, 0.25, 0.4868], ["Bi", "4c", 0.4184, 0.25, 0.171], ["Pt", "4a", 0, 0, 0], ["Te", "4c", 0.0601, 0.25, 0.7491], ["Te", "8d", 0.1563, 0.5194, 0.2479]], "relaxed_in": "r²SCAN+rVV10", "starting_structure": "a calculated one from the Open Quantum Materials Database"}, "ground_state": {"method": "r²SCAN+rVV10", "program": "dft", "energy_above_hull_meV_per_atom": 65, "band_gap_eV": 0.0, "band_gap_with_spin_orbit_eV": 0.0, "magnetic_order": "none"}, "notes_on_the_results": {"notes": ["The valence and conduction bands overlap, by at least 0.51 eV.", "When HSE06 is made self-consistent with spin–orbit coupling, any gap is still under 0.05 eV.", "The remaining notes are on the crystal's structure and ground state.", "The crystal's relaxation began in space group P2_12_12_1 with 24 atoms in the primitive cell, and ended within 0.03 Å of the higher symmetry of space group Pnma.", "Spin–orbit coupling takes the ground state's density of states at the Fermi level from 0.18 to 0.22 per eV per atom."]}, "run_times": {"this_property": ["HSE06 single point with band energies (24 atoms, 20 k-points, bands at 13 k-points): 75 s on 32 vCPUs (AMD EPYC).", "HSE06 single point (24 atoms, 20 k-points): 30 s on 32 vCPUs (AMD EPYC).", "HSE06+SOC single point with band energies (24 atoms, 20 k-points, bands at 3 k-points): 14 min on 16 vCPUs (AMD EPYC).", "Together these used 4.7 vCPU-hours."]}}